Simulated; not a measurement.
{"material": "amorphous Si₉₀N₁₀ at 2.432 g/cm³", "family": "covalent amorphous films", "design": {"base": "Si", "second": "N", "second_percent": 10, "third": null, "third_percent": 0, "fourth": null, "fourth_percent": 0, "packing": 101}, "nominal_atomic_percent": {"N": 10.0, "Si": 90.0}, "method": "One cell of this glass, which learned potentials quenched from the melt and DFT then relaxed. One cell's values scatter about the glass's. Springs hindered gas molecules from forming while it was hot, and where there is Si they also hinder any O from bonding to C or H. The density is an input. So fast a quench leaves far more dangling bonds than a real film has, and the composition may really crystallise or unmix. VASP then calculated the cells in r²SCAN+rVV10 at one k-point, without spin. A learned potential proposes how the ions follow a strain or a field, and directions in which it slides are pinned. That can leave one cell's modulus a fifth too high. The moduli are Voigt's averages, an upper bound. Neighbours are counted within 0.4 Å of the sum of their covalent radii but not across four-membered rings, and their means are over the atoms other than hydrogen. The mean bond length averages each kind of bond's median, and leaves out bonds to hydrogen. The formation energy is from the elements' crystals and molecules, with no correction. The electrons' responses are plain r²SCAN's. The spectrum is of independent electrons on a finer mesh, with the empty bands raised by HSE06's shift. The index is at 633 nm, from ε∞ in a finite field, with that spectrum's dispersion.", "check_against_measurements": {"summary": "Against measurements on deposited films, at their measured densities, this method's mean error, and its root-mean-square error in a change, were: Young's modulus 15% high and 31% (9 cases, and 4 with no value); index 31% high and 76% (10 cases, and 7 with no value); dielectric constant κ 4% low and 23% (13 cases, and 1 with no value). Over amorphous materials of all sorts, they were 1% high and 2% for 50 bond lengths, and 1% high and 13% for 53 coordination numbers. The index did no better than predicting no change. No formation energy or thermal conductivity was compared.", "properties": {"Young's modulus": {"bar": "missed, with an error in a change of 31%, against a bar of 22% and 143% for predicting no change", "least_change_taken_as_resolved": "37%"}, "dielectric constant κ": {"bar": "missed, with an error in a change of 23%, against a bar of 15% and 40% for predicting no change", "least_change_taken_as_resolved": "27%"}, "mean bond length": {"bar": "missed, with an error in a change of 2.7% among films, against a bar of 2% and 22% for predicting no change", "least_change_taken_as_resolved": "4%"}, "mean coordination number": {"bar": "missed, with an error in a change of 13% (15% among films), against a bar of 10% and 69% for predicting no change", "least_change_taken_as_resolved": "17%"}}, "failed": {"refractive index": "an error in a change of 76%, against a bar of 3.5% and 18% for predicting no change"}}, "atoms_in_the_cell": {"N": 10, "Si": 90}, "density_g_per_cm3": 2.432, "youngs_modulus_gpa": 121.016, "mean_coordination": 3.9, "mean_bond_length_angstrom": 2.261, "formation_energy_ev_per_atom": 0.076, "pressure_gpa": -0.38, "bulk_modulus_gpa": 82.351, "shear_modulus_gpa": 48.21, "hse06_gap_between_levels_at_gamma_ev": 0.288, "failures": ["It gave no response to a field. Its ε∞ was very uneven or far too large, as a level in the gap can make it, and is left out."], "structure_from_the_learned_potential": {"cubic_cell_side_angstrom": 12.213, "positions_angstrom": {"N": [[6.128, 9.68, 11.484], [7.439, 0.076, 11.201], [1.987, 4.467, 2.36], [7.371, 1.87, 1.294], [10.46, 3.137, 8.933], [8.662, 2.61, 11.055], [7.522, 10.233, 9.105], [9.327, 5.299, 10.294], [7.135, 7.467, 9.926], [7.65, 3.782, 8.586]], "Si": [[6.087, 5.041, 11.206], [0.614, 7.192, 10.845], [10.116, 2.34, 12.061], [2.893, 5.946, 8.308], [2.405, 0.229, 3.014], [7.011, 4.209, 3.703], [3.102, 9.129, 6.153], [2.211, 10.224, 4.213], [0.645, 7.957, 0.839], [8.601, 8.66, 5.6], [2.513, 5.711, 10.642], [1.65, 7.78, 7.407], [6.653, 8.136, 4.363], [9.109, 12.122, 3.122], [8.779, 6.874, 7.08], [2.749, 9.17, 0.763], [9.249, 1.914, 6.146], [5.083, 2.787, 11.338], [4.105, 1.702, 2.019], [3.678, 9.128, 2.825], [10.575, 5.44, 6.604], [7.459, 9.104, 10.442], [1.154, 3.455, 1.223], [3.151, 10.139, 9.748], [4.825, 2.33, 9.054], [9.331, 8.878, 1.932], [7.911, 11.899, 9.559], [11.258, 11.271, 6.075], [7.376, 2.768, 7.156], [5.893, 11.406, 6.689], [11.329, 10.253, 8.237], [2.519, 0.478, 6.823], [10.635, 1.665, 7.988], [5.836, 10.088, 3.309], [7.716, 10.591, 1.957], [4.403, 6.57, 11.721], [4.705, 7.481, 5.525], [10.986, 9.285, 0.305], [6.036, 4.343, 9.002], [6.773, 6.358, 2.683], [9.03, 1.905, 1.923], [8.122, 6.364, 10.991], [0.233, 0.983, 6.546], [10.241, 5.485, 1.8], [0.279, 2.555, 4.817], [11.557, 0.805, 11.049], [1.561, 4.153, 7.698], [7.194, 9.616, 7.488], [8.469, 6.86, 1.128], [2.596, 2.171, 8.375], [11.888, 6.846, 2.768], [12.091, 10.29, 4.145], [1.985, 11.322, 0.866], [1.54, 1.625, 10.38], [5.822, 12.209, 4.456], [10.682, 8.423, 4.156], [3.681, 3.975, 2.49], [11.537, 4.471, 8.494], [9.716, 8.41, 10.782], [9.275, 3.884, 3.203], [3.736, 1.038, 4.839], [1.789, 4.187, 5.405], [11.698, 7.477, 6.48], [11.1, 5.611, 10.469], [4.668, 5.991, 1.798], [4.69, 0.591, 0.088], [0.518, 1.601, 2.73], [9.005, 11.908, 5.469], [6.786, 7.331, 8.215], [6.318, 2.038, 2.702], [3.746, 10.832, 7.557], [11.925, 11.388, 0.434], [10.288, 12.043, 9.355], [2.88, 12.074, 11.09], [1.534, 5.653, 3.578], [11.356, 11.9, 2.599], [3.921, 3.394, 4.808], [2.561, 3.422, 11.52], [6.451, 0.898, 8.134], [4.508, 8.928, 11.329], [7.284, 1.769, 11.738], [10.461, 3.612, 5.128], [1.038, 9.055, 9.277], [10.266, 8.191, 8.368], [6.515, 11.229, 0.031], [8.975, 3.681, 9.704], [5.94, 4.124, 5.82], [11.39, 4.268, 0.192], [5.098, 5.906, 7.298], [3.516, 6.946, 3.587]]}}, "structure_relaxed_by_dft": {"cubic_cell_side_angstrom": 12.213, "positions_angstrom": {"N": [[6.109, 9.675, 11.468], [7.416, 0.089, 11.213], [1.963, 4.495, 2.378], [7.376, 1.964, 1.255], [10.469, 3.135, 8.921], [8.643, 2.597, 11.005], [7.555, 10.231, 9.145], [9.334, 5.288, 10.281], [7.174, 7.452, 9.931], [7.638, 3.772, 8.57]], "Si": [[6.089, 5.053, 11.179], [0.632, 7.179, 10.882], [10.134, 2.352, 11.993], [2.906, 5.937, 8.322], [2.451, 0.179, 2.987], [7.032, 4.239, 3.708], [3.08, 9.118, 6.18], [2.185, 10.225, 4.249], [0.659, 7.924, 0.897], [8.594, 8.598, 5.648], [2.524, 5.698, 10.651], [1.639, 7.748, 7.434], [6.67, 8.12, 4.373], [9.139, 12.175, 2.973], [8.832, 6.832, 7.128], [2.765, 9.132, 0.803], [9.244, 1.995, 6.107], [5.042, 2.826, 11.337], [4.13, 1.738, 2.057], [3.717, 9.179, 2.869], [10.613, 5.425, 6.579], [7.488, 9.091, 10.469], [1.116, 3.467, 1.256], [3.094, 10.117, 9.786], [4.831, 2.312, 9.044], [9.328, 8.888, 1.929], [7.927, 11.905, 9.577], [11.103, 11.269, 6.034], [7.358, 2.745, 7.141], [5.765, 11.329, 6.842], [11.257, 10.24, 8.188], [2.468, 0.457, 6.769], [10.623, 1.672, 7.95], [5.899, 10.093, 3.368], [7.719, 10.599, 1.934], [4.399, 6.558, 11.759], [4.72, 7.511, 5.544], [11.015, 9.268, 0.315], [6.024, 4.336, 8.974], [6.761, 6.374, 2.703], [9.066, 1.964, 1.847], [8.158, 6.359, 11.01], [0.171, 0.959, 6.503], [10.232, 5.507, 1.739], [0.279, 2.547, 4.804], [11.567, 0.8, 11.009], [1.572, 4.144, 7.704], [7.195, 9.611, 7.523], [8.425, 6.877, 1.118], [2.601, 2.151, 8.337], [11.846, 6.838, 2.804], [12.052, 10.299, 4.125], [2.035, 11.302, 0.863], [1.547, 1.611, 10.351], [6.014, 12.115, 4.655], [10.618, 8.453, 4.136], [3.659, 3.991, 2.525], [11.552, 4.475, 8.475], [9.748, 8.358, 10.796], [9.292, 3.92, 3.149], [3.881, 0.99, 4.877], [1.79, 4.168, 5.409], [11.723, 7.475, 6.487], [11.102, 5.641, 10.434], [4.642, 6.011, 1.846], [4.667, 0.559, 0.148], [0.578, 1.593, 2.728], [8.818, 12.079, 5.278], [6.826, 7.331, 8.212], [6.358, 2.1, 2.688], [3.64, 10.815, 7.622], [11.967, 11.372, 0.381], [10.285, 12.049, 9.317], [2.91, 12.093, 11.068], [1.503, 5.672, 3.623], [11.401, 11.915, 2.549], [3.923, 3.368, 4.827], [2.534, 3.415, 11.551], [6.458, 0.877, 8.149], [4.501, 8.896, 11.318], [7.289, 1.772, 11.738], [10.477, 3.651, 5.066], [0.992, 9.049, 9.297], [10.317, 8.131, 8.4], [6.501, 11.213, 0.037], [8.972, 3.685, 9.673], [5.934, 4.117, 5.824], [11.399, 4.284, 0.14], [5.105, 5.918, 7.292], [3.487, 6.982, 3.64]]}}, "run_times": ["melt and quenches on learned NEPs in LAMMPS, and an anneal on PET-MAD-S 1.6, 6 runs (100 atoms): 3,062 to 4,344 s each on 4 vCPUs (AMD EPYC, Intel Xeon).", "r²SCAN+rVV10 relaxation in VASP, 6 runs (100 atoms): 310 to 674 s each on 16 vCPUs (AMD EPYC, Intel Xeon).", "r²SCAN response to a field in VASP, 3 runs (100 atoms): 1,344 to 2,925 s each on 16 vCPUs (AMD EPYC, Intel Xeon).", "r²SCAN+rVV10 force constants in VASP, 3 runs (100 atoms): 483 to 882 s each on 16 vCPUs (AMD EPYC, Intel Xeon).", "r²SCAN+rVV10 elastic constants in VASP, 6 runs (100 atoms): 831 to 1,602 s each on 16 vCPUs (AMD EPYC).", "HSE06 levels in VASP, 4 runs (100 atoms): 83 to 125 s each on 16 vCPUs (AMD EPYC, Intel Xeon).", "r²SCAN optical spectrum in VASP, 4 runs (100 atoms): 365 to 845 s each on 16 vCPUs (AMD EPYC, Intel Xeon).", "r²SCAN response to a field in VASP, with no result: 114 s on 16 vCPUs (AMD EPYC)."]}